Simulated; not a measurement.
{"film": "amorphous In–Ga–Zn oxide (In:Ga:Zn = 4:2:3)", "defect": "an added O₂ molecule", "series": "O₂ molecules in amorphous In–Ga–Zn oxide (In:Ga:Zn = 4:2:3), from site to site", "method": "Plane-wave PAW DFT in our DFT code, at the one k-point (¼, ¼, ¼) and at the film's own fixed lattice. r²SCAN found the structures, with the middle of a smooth cutoff at 330 eV in the searches and then at 540 eV. HSE06, DD-PBE0 and HISS are single points at those structures, at 510 eV. DD-PBE0 has 1/ε∞ = 0.267 of exact exchange, by the film's calculated ε∞, and HISS is a double range-separated hybrid. An even number of electrons was relaxed without spin, and then tested for a lower magnetic state in r²SCAN, but not in the hybrids. \"HSE06, relaxed\" is no single point, but has each structure converged again in HSE06. At each charge DFT relaxed starting structures about the site. Where a first round of those gave a form of the wanted sort, with an even number of electrons, a learned potential proposed more. The lowest form of that sort was taken, which needn't be the lowest in the cell. Where hops were searched, it then settled, step by step, into any lower minimum that it reaches with its charge kept, either over less than 0.2 eV or, if that minimum is no hop away, by a way no higher than its lowest hop. The film wasn't annealed about it. The two added O stay bonded: as a molecule at 0, a superoxide at −1 and a peroxide at −2. Unlike other even forms, the molecule was relaxed with spin, as a triplet, and has to keep at least 1.4 of its spin of 2 on its own atoms. Two separate added O may lie lower, and so may the charge −4, as two oxide ions. The first starts lay within about 3.5 Å of the chosen O, and were followed wherever they relaxed to. No dispersion correction was added, which would lower a molecule's energy in the film. Its turning and rattling are treated as harmonic vibrations, which is crude in a wide void. A formation energy has the Fermi level at the same method's conduction edge, counts O from ½O₂ at rest, and has Kumagai and Oba's correction for a charge's images. A level (q/q′) is the Fermi level at which those charges' lowest forms tie. Unless they say otherwise, levels are counted from the same method's conduction edge in the perfect cell, with its atoms at rest, so a positive one is in the band. The valence edge is that cell's highest filled level, and a level under it means that the holes would rather be in the band. Two charges' forms may lie at different places, and what is calculated from both then includes the energy of that move. The edges are from a 2×2×2 mesh through Γ. Electrons that spread over more than a quarter of the atoms are the band's, and give no value. Atoms' charges and spins, lengths and harmonic wavenumbers are r²SCAN's, the last with all but the defect's own atoms held. A free energy adds the ideal gases, those atoms' modes and an O₂'s spin states, less the chosen O's three modes for each O of the film that those atoms include or replace, and no other change in the film's vibrations or edges. To see whether the glass itself had relaxed, each of r²SCAN's forms was undone and relaxed, which can miss a gain. A form one hop away wasn't, and may include one. It's the end of a hop that was recorded, and others may end lower. In, Ga and Zn count as bonded to O, F or N within 2.65, 2.35 and 2.5 Å, and to Cl within 0.35 more. Two anions are bonded within 2.1 Å, or 2.3 with Cl. A metal's count of O leaves out an added O₂. Its bond to O is broken or made if it passes that length by 0.15 Å on both sides. Coordinates are in Å from the middle of the defect's anions, or from the O that has most of a lone hole, as are a form's distances to the chosen site and to other forms. The film's change leaves out any atom that is added or taken out, with its bonds.", "film's_making": "The film is modelled by 6 cubic, periodic and stoichiometric cells of 168 atoms, with no surface and no hydrogen of their own. A learned potential cooled each from a melt, at 10 K/ps from 1,900 to 700 K, at no pressure. 2 more of this film's cells were dropped for beginning to crystallise. r²SCAN relaxed the cells to zero pressure, though a cube keeps a shear stress of about 1 GPa, and aged them: it put a vacancy (neutral, and +2) or a proton at each O, or a hydride beside each metal atom, relaxed, undid that and relaxed again, and kept any form that was over 0.04 eV lower with no O–O or metal–metal bond. A wider search can still find lower ones. A sputtered or ALD film isn't made so, and its structure may differ.", "known_errors": "At 30 sites of ten such defects in three compositions, r²SCAN's search was repeated with up to twice the starts and other random shakes. Of their 55 forms, 51 kept their energy within 0.05 eV. The other four differed by 0.3 to 0.5 eV (20 to 35% of r²SCAN's mean gap), two each way, so a search can miss a lower form. In cells four times as large, relaxed again in r²SCAN at the lower cutoff and with no new search, 55 formation energies moved by 0.13 eV, and 39 levels by 0.12 (root mean squares; both about 9% of that gap). Those of charged added O, of two holes and of two trapped electrons moved by up to 0.5. At the same structures, 16 r²SCAN levels differed in VASP by 0.04 eV, and 47 formation energies by 0.08 (root mean squares; 3 and 6% of that gap). From each method's conduction edge, 27 two-electron levels of added O, and of N, F or Cl in an O's place, lay on average 0.60 eV higher in r²SCAN than in the RPA with G₀W₀'s edge, and 0.42 higher in HSE06 (20 and 14% of G₀W₀'s gap). DD-PBE0's and HISS's differed from the RPA's by 2 and 4% of it (root mean squares).", "lab_check": "No energy or level of this defect in an amorphous film was compared with a measurement, so those and their trends with composition are unchecked. We found no sound measured energy of a peroxide of In, Ga or Zn. In crystals, the enthalpies of making Li₂O₂, SrO₂ and BaO₂ from their metals' oxides and O₂ were compared with measured ones, at 298 K and with r²SCAN's harmonic modes. HSE06's were too high by 0.29 eV for each added O (a root mean square; 49% of their size), which misses our bar of 0.2 eV, DD-PBE0's by 49%, HISS's by 41% and r²SCAN's by 27%. HSE06's changes between metals were off by 17% of the measured changes, within our bar of 50%. HSE06's gap of amorphous InGaZnO₄ is 21% under measured ones, and DD-PBE0's and HISS's are 8 to 9% over.", "cell": {"atoms": "In32 Ga16 Zn24 O96", "side_Å": 12.91, "film's_density_g/cm³": 6.04}, "site": "cell 5, site 77, an O that was chosen beside its cell's widest void", "cell's_gap_eV": {"r²SCAN": 1.12, "HSE06": 2.2, "DD-PBE0": 3.06, "HISS": 3.15, "HSE06, relaxed": 2.27}, "calculated_static_permittivity_in_the_correction": 13.1, "charges": [{"charge": "0", "starting_structures": "28, of which 7 shared their charge with a band, or had another spin on the molecule", "it_is": "a triplet O₂ molecule", "bonds": ["O–O at 1.216 Å"], "its_anions": [{"atom": "O", "its_metals_(and_how_many_O_each_has)": "Zn at 2.35 Å (4 O)", "Bader_charge_e": -0.12, "spin": 0.84}, {"atom": "O", "its_metals_(and_how_many_O_each_has)": "Zn at 2.41 Å (5 O)", "Bader_charge_e": -0.07, "spin": 0.86}], "from_the_chosen_site_Å": 2.48, "film's_change": {"furthest_move": "In by 0.52 Å", "move_over_0.5_Å": "1 In", "bonds_broken": "2 In–O", "bonds_made": "1 In–O"}, "its_own_atoms'_wavenumbers_cm⁻¹": [1478, 254, 219, 200, 176, 162], "formation_energy_eV": {"r²SCAN": 0.98, "HSE06": 1.52, "DD-PBE0": 1.5, "HISS": 1.42, "HSE06, relaxed": 1.48}, "to_add_for_a_free_energy_eV": {"against": "0.2 bar of O₂", "100 °C": 0.67, "250 °C": 0.92}}, {"charge": "−1", "starting_structures": "14, of which 1 shared their charge with a band, or had another spin on the molecule", "it_is": "a superoxide ion", "bonds": ["O–O at 1.319 Å"], "its_anions": [{"atom": "O", "its_metals_(and_how_many_O_each_has)": "Zn at 2.19 Å (4 O)", "Bader_charge_e": -0.39, "spin": 0.48}, {"atom": "O", "its_metals_(and_how_many_O_each_has)": "Zn at 2.10 Å (5 O), In at 2.40 Å (6 O)", "Bader_charge_e": -0.42, "spin": 0.41}], "from_the_chosen_site_Å": 2.44, "film's_change": {"furthest_move": "O by 0.55 Å", "move_over_0.5_Å": "1 O", "bonds_broken": "2 In–O", "bonds_made": "1 In–O"}, "its_own_atoms'_wavenumbers_cm⁻¹": [1177, 477, 293, 254, 238, 185], "highest_filled_Kohn–Sham_level,_where_it's_over_the_valence_edge_and_lies_at_the_defect,_from_the_conduction_edge_eV": {"r²SCAN": -0.34, "HSE06": -1.53, "DD-PBE0": -2.4, "HISS": -2.54, "HSE06, relaxed": -1.38}, "formation_energy_eV": {"r²SCAN": 0.79, "HSE06": 1.06, "DD-PBE0": 0.66, "HISS": 0.49, "HSE06, relaxed": 1.01}, "of_which_the_images'_correction_in_r²SCAN_eV": 0.11, "to_add_for_a_free_energy_eV": {"against": "0.2 bar of O₂", "100 °C": 0.73}}, {"charge": "−2", "starting_structures": "40", "it_is": "a peroxide ion", "bonds": ["O–O at 1.466 Å"], "its_anions": [{"atom": "O", "its_metals_(and_how_many_O_each_has)": "Zn at 2.03 Å (4 O), In at 2.24 Å (5 O), In at 2.50 Å (5 O)", "Bader_charge_e": -0.72}, {"atom": "O", "its_metals_(and_how_many_O_each_has)": "In at 2.19 Å (5 O), In at 2.47 Å (5 O)", "Bader_charge_e": -0.72}], "from_the_chosen_site_Å": 2.94, "film's_change": {"furthest_move": "O by 1.18 Å", "move_over_0.5_Å": "2 O", "bonds_broken": "1 In–O", "bonds_made": "1 In–O and 1 Ga–O"}, "atoms_within_3.5_Å_xyz": "O 0.42 -0.60 0.07; O -0.42 0.60 -0.07; Zn 1.12 -0.36 1.97; O 1.65 1.50 1.18; In 0.34 -1.67 -1.90; In 2.52 0.64 -0.47; In -2.21 0.78 -1.31; O -1.77 -2.04 0.13; O -1.09 -0.40 2.46; O 1.82 -0.28 -2.13; In -1.26 1.76 1.94; Zn 0.57 2.95 -0.18; O -0.89 -0.07 -2.88; Ga -2.50 -0.95 1.41; O -0.84 2.52 -1.51; O -2.97 0.76 0.74; In 0.55 1.51 -2.91; O 1.20 -3.16 -0.54; O 1.22 -2.43 2.11", "its_own_atoms'_wavenumbers_cm⁻¹": [907, 506, 412, 322, 260, 208], "highest_filled_Kohn–Sham_level,_where_it's_over_the_valence_edge_and_lies_at_the_defect,_from_the_conduction_edge_eV": {"r²SCAN": -0.11, "HSE06": -1.21, "DD-PBE0": -2.08, "HISS": -2.21, "HSE06, relaxed": -1.04}, "formation_energy_eV": {"r²SCAN": 1.19, "HSE06": 1.3, "DD-PBE0": 0.54, "HISS": 0.36, "HSE06, relaxed": 1.22}, "of_which_the_images'_correction_in_r²SCAN_eV": 0.41, "to_add_for_a_free_energy_eV": {"against": "0.2 bar of O₂", "100 °C": 0.76}}], "between_the_charges'_forms_in_r²SCAN_Å": {"0 and −1": 0.4, "0 and −2": 4.8, "−1 and −2": 4.9}, "levels_from_the_conduction_edge_eV": {"(0/−2)": {"r²SCAN": 0.1, "HSE06": -0.11, "DD-PBE0": -0.48, "HISS": -0.53, "HSE06, relaxed": -0.13}, "(0/−1)": {"r²SCAN": -0.2, "HSE06": -0.46, "DD-PBE0": -0.83, "HISS": -0.93, "HSE06, relaxed": -0.47}, "(−1/−2)": {"r²SCAN": 0.4, "HSE06": 0.24, "DD-PBE0": -0.12, "HISS": -0.13, "HSE06, relaxed": 0.21}}, "correlation_energy_U,_the_second_electron's_level_less_the_first's_eV": {"r²SCAN": 0.6, "HSE06": 0.7, "DD-PBE0": 0.71, "HISS": 0.8, "HSE06, relaxed": 0.68}, "stablest_of_these_charges_at_the_conduction_edge,_before_any_hop": {"r²SCAN": "−1", "HSE06": "−1", "DD-PBE0": "−2", "HISS": "−2", "HSE06, relaxed": "−1"}, "those_methods_agree_on_it": false, "repeats": [{"method": "r²SCAN in VASP 6.6.1, with its usual PAW potentials (In_d, Ga_d, Zn and O), at 600 eV and at the same k-point and structures. Where a filled level lies within 0.5 eV of the conduction edge, the lower of a singlet and a triplet is taken. A charged cell's PBEsol start warns of BRMIX, as it begins from neutral atoms. The gases, the alignment, the gap and the edge are VASP's own, the last two from a run at Γ alone.", "cell's_gap_eV": 1.08, "formation_energy_by_charge_eV": {"−2": 1.04}}], "notes": ["At charge −2, in r²SCAN, the highest filled level lies over the conduction edge or within 0.3 eV of it, so in a larger cell the band may take its electrons."], "note_on_the_runs": "A run of rough relaxations has up to four, with the time of all and the steps of the longest.", "run_times": ["rough r²SCAN relaxations of a search, in our DFT code, 8 runs (168 to 170 atoms): 48 to 1,519 s each on 8 vCPUs (AMD EPYC, Intel Xeon).", "rough r²SCAN relaxations of a search, in our DFT code, 27 runs (168 to 170 atoms): 69 to 2,687 s each on 4 vCPUs (AMD EPYC, Intel Xeon).", "relaxations with a learned potential, and not DFT, 2 runs (170 atoms): 7 to 8 s each on one shared H100.", "r²SCAN relaxation and single point, in our DFT code (170 atoms): 273 s on 16 vCPUs (AMD EPYC).", "single points in HSE06, DD-PBE0, HISS, with the search for lower states, in our DFT code, 3 runs (170 atoms): 41 to 162 s each on one H100.", "HSE06 relaxation and single point, in our DFT code, 3 runs (170 atoms): 37 to 82 s each on one H100.", "r²SCAN force constants by finite differences, in our DFT code, 4 runs (168 to 170 atoms): 168 to 1,043 s each on 8 vCPUs (AMD EPYC, Intel Xeon).", "r²SCAN relaxation and single point, in our DFT code, 5 runs (168 to 170 atoms): 190 to 464 s each on 8 vCPUs (AMD EPYC, Intel Xeon).", "the molecule O₂ in each method, in our DFT code (2 atoms): 291 s on 8 vCPUs (AMD EPYC).", "single points in HSE06, DD-PBE0, HISS, with the search for lower states, in our DFT code (168 atoms): 76 s on one H200.", "HSE06 relaxation and single point, in our DFT code (168 atoms): 23 s on one H200.", "single points in r²SCAN, HSE06, DD-PBE0, HISS, with the search for lower states, in our DFT code (168 atoms): 124 s on one H200.", "single points in HSE06, with the search for lower states, in our DFT code (168 atoms): 43 s on one H200."]}